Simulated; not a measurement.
{"fragment": "CCCC", "formula": "C4", "face": "NiSi(111)", "about": "Part of a survey of atoms and small clusters of C, B, Si and P, some with N or O, which a precursor or co-reactant might leave in the thermal atomic layer deposition of NiSi on itself. The slab was cut from the crystal at rev-vdW-DF2's lattice (a = 5.156, b = 3.364, c = 5.600 Å), and is 8.2 Å thick, with its lowest 57% of atoms held and Ni and Si outermost. In rev-vdW-DF2 it had the lowest surface energy, by only 1 to 3%, of 39 endings of 9 low-index faces that aren't polar, each in its smallest cell, at chemical potentials midway between those of the film's equilibria with its two neighbouring solids. In rev-vdW-DF2's tests of this slab with Cl, CO and an adatom, a finer k-mesh than the energies' moved an energy of adsorption by up to 0.01 eV (0.8%), a wider cell (where the site was the same) by 0.009 eV (0.7%), and more held layers by 0.03 eV (2.3%), where the percentages are of those energies' mean size.", "method": "Plane-wave PAW DFT. rev-vdW-DF2 made the structures and vibrations, from starts that learned potentials proposed, and r²SCAN+rVV10, optB88-vdW and RPBE are single points on those structures. optB88-vdW is close kin to rev-vdW-DF2, so their agreement shows little, and RPBE has no dispersion, so it binds large fragments too weakly. A star marks what is adsorbed. Each fragment is alone in its cell on a clean face, where a film that grows is crowded and rough. Energies are electronic, with no zero-point energy unless they say so. The slab is Ni42Si48, with its lowest 51 atoms held, in a cell of 1.16 nm² by 22.5 Å, with a dipole correction. Its k-mesh is 2×2 shifted for structures and 3×3 shifted for energies, which are extrapolated from a Gaussian smearing of 0.2 eV. Each energy had a search for lower electronic states. rev-vdW-DF2's also tested for a magnet, and the other methods have spin only where it found one. Free molecules and solids were relaxed in rev-vdW-DF2 too, in cells and meshes of their own, and each method has one cutoff for them and the slab. Atoms count as bonded within 1.22 times the sum of their covalent radii plus 0.1 Å, and hollows of different stacking aren't told apart. Wavenumbers are with the slab held still, so by the reduced mass the stretch of a bond to one of its atoms is too low, by up to about half where that atom is much the lighter.", "search": "The learned potential PET-MAD relaxed 112 starts, which were made by docking it at random sites. It then tried 64 changes to the lowest. Another learned potential relaxed 144 more starts. DFT relaxed 5 of the proposed structures.", "known_errors": ["Against 9 binding energies of H, O and small molecules on Ru, Rh and Ir, derived from measurements, the mean absolute error was 0.33 eV (29% of the mean size) in rev-vdW-DF2, 0.49 (43%) in r²SCAN+rVV10, 0.33 (29%) in optB88-vdW and 0.29 (25%) in RPBE. In rev-vdW-DF2, all of them were too strong. RPBE's error is mostly that of NH₃ and two alkanes, which it binds too weakly or not at all. In rev-vdW-DF2, 7 differences between them of over 0.2 eV (0.61 on average) were 25% off, and 100% had the right sign. So rev-vdW-DF2 missed our pass mark (0.2 eV and 25%, with differences under 50% off and 85% right in sign). Trends between faces are barely tested. No measured case had a halogen, a precursor or a large ligand, or was on Mo or a compound.", "No measured case had B, Si, P, a bare cluster or a C–C scission, and the error in an energy of formation grows with each atom.", "A random 75 early fragments were searched again, about three times as hard and from another seed. In rev-vdW-DF2 that found a state over 0.1 eV lower (3% of a mean formation energy) in 6 of them, by at most 0.8 eV. The larger ones among them had had about 50 to 65 starts on PET-MAD, where later ones have 112."], "first_starts_that_became_something_else_on_PET-MAD": {"cyclo[C(C)CC]*": 2, "[C]1[C]2[C][C]12*": 1}, "formation_energy_eV": {"reaction": "4 CH4(g) → CCCC* + 8 H2(g)", "rev-vdW-DF2": 7.33, "r²SCAN+rVV10": 7.87, "optB88-vdW": 7.33, "RPBE": 8.61, "range": "1.28 eV, 16% of their mean size (0.54 eV without RPBE)", "signs": "agree"}, "formation_energy_per_atom_eV": {"rev-vdW-DF2": 1.83, "r²SCAN+rVV10": 1.97, "optB88-vdW": 1.83, "RPBE": 2.15}, "in_rev-vdW-DF2": {"bonded": "C to 1 Ni and 2 Si; C to 1 Ni and 1 Si (×2); C to 1 Si", "bonds_to_the_slab_Å": {"C1–Si(s)": [1.87, 1.96], "C1–Ni(s)": [2.22], "C2–Si(s)": [1.85], "C2–Ni(s)": [2.18], "C3–Si(s)": [1.86], "C4–Si(s)": [1.83], "C4–Ni(s)": [1.98]}, "own_bonds_Å": {"C1–C2": 1.41, "C2–C3": 1.46, "C3–C4": 1.38}, "bader_charge_e": -3.67, "bader_charges_e": {"C1": -1.3, "C2": -0.74, "C3": -0.67, "C4": -0.95}, "work_function_eV": {"clean": 4.92, "with_it": 5.04}, "d_band_centre_of_the_bonded_atoms_when_clean_eV": -2.04, "largest_move_of_a_slab_atom_Å": 0.59, "poses_and_their_eV_above_it_on_the_structures_mesh": [["C to 1 Ni and 2 Si; C to 1 Ni and 1 Si (×2); C to 1 Si", 0.0], ["C to 2 Ni and 1 Si; C to 1 Ni and 1 Si (×2); C to 2 Si", 0.1], ["C to 1 Ni and 1 Si; C to 1 Si; C to 1 Ni and 2 Si", 0.59], ["C to 1 Ni and 2 Si (×2); C to 1 Ni and 1 Si; C to 1 Si", 0.64], ["C to 1 Ni and 1 Si (×2); C to 2 Ni; C to 1 Ni and 2 Si", 0.73]], "structure_Å": "C1 0.00 0.00 0.35; C2 -0.30 1.38 0.33; C3 0.39 2.62 0.68; C4 -0.32 3.79 0.54; Ni(s) 0.87 0.97 -1.45; Si(s) -1.36 -1.32 -0.18; Si(s) 1.76 -0.60 0.13; Si(s) -1.73 2.03 -0.65; Si(s) 2.02 2.67 -0.21; Ni(s) -2.05 4.21 -0.32; Si(s) 0.24 5.29 -0.34"}, "run_times": ["a search for a fragment's poses with the learned potential PET-MAD (94 atoms): 368 s on 16 vCPUs (AMD EPYC).", "relaxations with a learned potential, and not DFT (94 atoms): 29 s on one shared H100.", "rev-vdW-DF2 relaxation of a slab, 6 runs (90 to 94 atoms): 40 to 217 s each on 16 vCPUs (AMD EPYC, Intel Xeon).", "rev-vdW-DF2 single point on a slab, with a search for lower electronic states, 4 runs (90 to 94 atoms): 17 to 436 s each on 16 vCPUs (AMD EPYC, Intel Xeon).", "r²SCAN+rVV10 single point on a slab, with a search for lower electronic states, 2 runs (90 to 94 atoms): 106 to 324 s each on 16 vCPUs (AMD EPYC, Intel Xeon).", "optB88-vdW single point on a slab, with a search for lower electronic states, 2 runs (90 to 94 atoms): 37 to 126 s each on 16 vCPUs (AMD EPYC, Intel Xeon).", "RPBE single point on a slab, with a search for lower electronic states, 2 runs (90 to 94 atoms): 27 to 60 s each on 16 vCPUs (AMD EPYC, Intel Xeon).", "rev-vdW-DF2 force constants of an adsorbate by finite differences in the DFT code (94 atoms): 363 s on 16 vCPUs (AMD EPYC)."]}